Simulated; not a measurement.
{"formula": "BaSiO3", "space_group": "R-3m", "property": "point defect", "of": {"defect": "P on Si's site", "site": ["Si", "3b", 0, 0, 0.5]}, "method": {"name": "r²SCAN supercell at one k-point, searched from several starting structures in PBEsol, corrected for its size, and set against HSE06's band edges", "program": "VASP 6.6.1, with our DFT code for the band edges and the permittivity, and pydefect 0.10.1 for the correction"}, "notes": ["Charges from +1 to −1 were calculated, in a supercell of 90 atoms whose images lie 10.8 Å apart. There, at one mean-value k-point, away from Γ, VASP relaxed eleven defect structures with PBEsol, and then, with r²SCAN, the best at each charge that the defect held. A relaxation stops, often at its first step in the second functional, once it is predicted to gain under 4 meV more in the first or 8 meV in the second, and that gain is counted. One that runs out of steps may have up to 50 meV left. The size correction (after Kumagai and Oba) uses a static permittivity of 17 to 27 by axis. Of two sites it is on the one that is lowest at a charge of +1, by 0.97 eV in PBEsol. Its other charges were started only there, and on another site its levels may differ.", "The remaining notes are on the crystal's structure and ground state.", "A real form can lie above another if it is made at high pressure or temperature. DFT can also misrank two forms, as r²SCAN puts rutile above anatase, and hcp Co above bcc.", "The gap in r²SCAN is typically 20 to 30% too narrow, by our tests."], "caution": "Some of these results are doubtful; see the notes after them.", "structure": {"cell": {"a": 5.552, "c": 19.967}, "sites": [["Ba", "3a", 0, 0, 0], ["Ba", "6c", 0, 0, 0.2135], ["Si", "3b", 0, 0, 0.5], ["Si", "6c", 0, 0, 0.3806], ["O", "9e", 0.5, 0, 0], ["O", "18h", 0.1413, 0.8587, 0.5583]], "relaxed_in": "r²SCAN", "starting_structure": "a calculated one from the Materials Project"}, "values": {"host_band_gap_eV": 5.31, "stable_charges": null, "transition_levels": [{"charges": "+1/0", "above_valence_band_eV": null, "below_conduction_band_eV": null}, {"charges": "0/-1", "above_valence_band_eV": null, "below_conduction_band_eV": null}], "formation_energy_with_fermi_level_at_valence_band_top_eV": {"+1": -1.44, "0": null, "-1": 7.39}, "formation_energy_with_fermi_level_in_mid_gap_eV": 1.22, "growth_for_these_energies": {"favours_the_defect": "most", "chemical_potentials_from_elements_at_0_K_eV": {"P": -0.23, "Si": -1.26}, "in_equilibrium_with": ["the phases into which the crystal would decompose, in its place", "solid Ba₂SiO₄ from the Materials Project", "solid Ba₂Si₃O₈ from the Materials Project", "solid BaP₃ from the Materials Project", "solid Ba₃(PO₄)₂ from the Materials Project"]}, "unpaired_electrons": {"+1": 0, "0": 1, "-1": 0}}, "ground_state": {"method": "r²SCAN", "program": "our DFT code", "energy_above_hull_meV_per_atom": 256, "magnetic_order": "none"}, "notes_on_the_results": {"notes": ["Aligned by the mean electrostatic potential, HSE06's valence-band top lies 0.88 eV below r²SCAN's, and its conduction-band bottom 0.17 eV above r²SCAN's, whose gap is 4.26 eV with the supercell's settings. Unless it is said below, a deep level stays put while those edges move, so its depth changes by that edge's shift.", "The charges' crossing (+1/−1) lies 4.42 eV above the valence-band top.", "At a charge of +1, it has 6 O at 1.71 Å, where Si had 6 O at 1.79 Å. At a charge of −1, it has 6 O at 1.68 to 1.74 Å, where Si had 6 O at 1.79 Å. At a charge of 0 the defect has the localised electron. 37% of its orbital is on one Si, with 36% in all on three O nearby. The Si's 6 bonds to O, of 1.81 to 1.88 Å, change by between −0.09 and +0.45 Å. Three other bonds of 1.90 Å, each between one O and one Si, shorten by between 0.20 and 0.23 Å.", "These energies put the crystal 236 meV per atom above its competing phases of other formulas, so it is taken as level with them, which narrows the chemical potentials' range or fixes them.", "The following capture's numbers are only for information, and aren't settled, since the energy of one of its two charges isn't. At a charge of 0 the defect can capture a hole from the valence-band top, which frees 4.25 eV. The atoms then move, by 3.7 amu^½ Å in mass-weighted distance, and give 2.57 eV to phonons, so the emission peaks at 1.69 eV. Of that relaxation, 0.45 eV is the correction for the cell's size, mostly for the ions' polarisation beyond it. The motion and its forces are only those within the cell. By the forces that set off that motion, the phonons' mean energy is 58 meV, and so the Huang–Rhys factor is 45. That makes the band 0.91 eV wide at half its height in the cold, and 1.01 eV at 300 K. The two states' parabolas cross 0.28 eV up, which is the classical barrier to capture without light. Any error in HSE06's gap passes into these energies.", "At a charge of 0 the electron is loosely trapped. In our tests such ones came out up to 1.1 eV deeper than in HSE06, so that charge's energy and levels aren't settled.", "These numbers aren't settled, and are only for information. The charges that came out stable are +1, 0 and −1. With the Fermi level at the valence-band top, the formation energy came out at 2.81 eV at a charge of 0. A localised carrier's energy is from an orbital of the distorted cell without it, and moves with its band edge from r²SCAN to HSE06. Counted from the valence-band top, the runs put the level (+1/0) at 4.25 eV and the level (0/−1) at 4.58 eV.", "O₂ is taken as no richer than at 1000 K and 1 bar, and all else is at 0 K. With the Fermi level less than 1.44 eV above the valence-band top its energy is below zero, so it would form until it had pushed the Fermi level back. No growth is in equilibrium with so unstable a crystal. Its own atoms' chemical potentials are on average 0.24 eV higher than those that are used, and one element's may be many times that, which would shift the formation energies, but not the levels.", "Only the nearest neighbours are listed, so longer bonds may be left out. HSE06 often makes so wide a gap too narrow, by a few tenths of an eV or, in the widest, by over 2 eV, so levels may lie further from one edge or both than is given, and one just inside the true gap may be missed. The edges' error also passes into the formation energies of charged states, and of those with a shallow or localised carrier.", "The remaining notes are on the crystal's structure and ground state.", "The crystal lies 256 meV per atom above another structure of this formula, one from the Materials Project in space group C2/c."], "on_the_method": {"known_error": "Twenty donors' levels were 0.15 eV from measured ones on average, but the seven deeper than 0.1 eV were 0.4 off and the worst 1.4; formation energies were 0.5 eV off for Schottky and Frenkel pairs, nearly all in halides, and a like calculation of neutral oxygen vacancies was 0.8 eV off."}}, "run_times": {"this_property": ["Our DFT code, r²SCAN single point (15 atoms, 4×4×4 k-mesh): 9 s on 4 vCPUs (AMD EPYC).", "Our DFT code, HSE06 single point with band energies (15 atoms, 36 k-points, bands at 1 k-point): 25 s on 16 vCPUs (AMD EPYC).", "Our DFT code, r²SCAN single point with band energies (15 atoms, 128 k-points, bands at 4 k-points): 8 s on 4 vCPUs (AMD EPYC).", "Our DFT code, r²SCAN DFPT Γ-point phonons, permittivity and Born charges with their ground state (15 atoms, 4×4×4 k-mesh, further k-points of its own for the field's response): 27 s on 16 vCPUs (AMD EPYC).", "pydefect, finite-size charge corrections, 14 runs: 2 to 3 s each on 4 vCPUs, summing to 36 s.", "Its runs, timed or not, include those on the perfect crystal, and any on an element, but not those behind its hull of competing phases."]}}